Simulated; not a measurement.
{"material": "an amorphous solid of 63.3% In₂O₃, 13.0% SnO₂, 23.7% ZnO by moles", "nominal_atomic_percent": {"In": 31.43, "O": 59.47, "Sn": 3.22, "Zn": 5.89}, "how_its_cells_were_made": "The learned potential PET-MAD-S 1.6 cooled 6 melts of about 102 atoms (starting temperature 3100 to 3400 K) at 69 to 210 K/ps, with its pressure corrected to DFT's, to 45% of their starting temperature, and then to 300 K in a few ps. VASP, in r²SCAN+rVV10 without spin, then relaxed each glass's atoms and volume at 0 K. Springs kept the hot anions from pairing. So fast a quench leaves more disorder than a real glass has, and the composition may really crystallise or unmix.", "cell": "Number 6 of 6. One cell's values scatter about the glass's.", "atoms_in_the_cell": {"In": 32, "O": 60, "Sn": 3, "Zn": 6}, "structure": {"method": "A learned potential's quench, last relaxed in r²SCAN+rVV10 by our DFT code.", "cubic_cell_side_angstrom": 10.981, "positions_angstrom": {"In": [[0.76, 9.49, 7.67], [5.5, 10.92, 2.12], [6.5, 5.48, 4.02], [7.83, 1.91, 0.25], [1.37, 7.22, 5.5], [2.83, 1.29, 1.04], [5.53, 10.07, 9.93], [2.54, 4.76, 10.68], [4.44, 2.47, 4.41], [2.07, 10.57, 4.11], [6.91, 4.33, 9.39], [3.1, 7.47, 8.88], [4.41, 2.19, 8.97], [4.19, 8.18, 4.3], [5.68, 6.79, 0.71], [8.04, 1.9, 3.85], [10.07, 5.03, 10.92], [5.34, 3.6, 1.42], [3.63, 10.64, 6.97], [0.21, 8.22, 10.85], [8.39, 7.35, 9.08], [0.5, 5.25, 7.99], [1.63, 2.22, 6.11], [10.1, 10.56, 5.12], [2.85, 5.46, 3.17], [9.21, 7.37, 5.84], [9.15, 10.5, 9.38], [7.53, 8.73, 3.58], [3.21, 8.72, 1.08], [1.02, 2.01, 9.38], [6.85, 10.91, 6.09], [10.91, 0.01, 1.65]], "O": [[8.09, 3.47, 7.78], [4.09, 10.71, 0.42], [10.8, 8.69, 5.98], [5.27, 3.81, 8.02], [5.19, 0.35, 8.33], [6.12, 7.5, 4.56], [6.89, 6.28, 10.02], [3.02, 2.63, 10.43], [6.5, 8.58, 1.75], [7.13, 2.62, 2.12], [1.13, 6.67, 3.48], [4.48, 5.1, 0.25], [3.96, 7.12, 2.32], [7.72, 7.15, 7.16], [8.24, 4.07, 4.25], [2.07, 4.03, 1.82], [5.96, 2.7, 10.47], [3.3, 6.26, 5.15], [10.23, 8.68, 9.02], [8.31, 9.46, 5.4], [8.83, 7.06, 3.8], [2.68, 9.54, 8.47], [0.57, 3.27, 4.48], [0.1, 3.03, 7.5], [2.62, 8.99, 5.42], [10.64, 5.76, 6.03], [9.76, 1.66, 2.49], [1.4, 9.63, 0.8], [2.66, 5.02, 8.35], [9.63, 9.9, 0.44], [4.68, 4.3, 3.36], [0.68, 4.12, 9.97], [9.92, 6.95, 0.83], [8.32, 3.97, 0.03], [0.74, 1.61, 0.48], [6.85, 0.07, 0.45], [9.23, 1.62, 9.76], [7.47, 9.15, 9.69], [8.08, 0.31, 7.7], [9.78, 5.84, 9.03], [10.25, 4.51, 2.07], [0.96, 0.22, 5.9], [3.81, 9.81, 2.96], [9.22, 1.47, 5.58], [0.09, 9.93, 3.42], [7.04, 10.87, 3.56], [2.61, 1.54, 7.95], [3.23, 3.55, 5.79], [1.69, 1.23, 2.81], [5.3, 9.54, 6.14], [5.87, 5.0, 5.86], [4.49, 1.79, 2.33], [6.74, 5.45, 1.98], [10.87, 0.38, 8.36], [4.57, 8.21, 10.45], [6.32, 1.9, 5.33], [2.0, 6.98, 10.67], [4.61, 6.87, 7.62], [1.37, 7.25, 7.64], [3.43, 0.86, 5.23]], "Sn": [[4.06, 5.09, 6.82], [0.47, 2.9, 2.49], [9.34, 1.91, 7.65]], "Zn": [[10.39, 6.58, 2.69], [8.31, 4.3, 2.09], [6.0, 7.74, 6.64], [7.88, 9.32, 0.7], [6.7, 3.42, 6.5], [10.01, 4.29, 4.97]]}}, "density": {"method": "The volume that VASP's r²SCAN+rVV10 gave after the learned potential's quench.", "known_error": "It was 4% from the measured density (root mean square) in 45 oxide glasses and dense films.", "g_per_cm3": 6.75}, "thermal_conductivity": {"method": "Calculated by the harmonic theory of Allen and Feldman, in r²SCAN+rVV10 without spin, by our plane-wave PAW DFT code. That relaxed the cell's atoms again at its volume, to 0.003 eV/Å, and found its force constants by perturbation theory, at 500 eV and Γ. They were interpolated to 4×4×4 wavevectors, with the long-ranged forces of the Born charges. A mode's diffusivity sums its couplings to the others by the heat flux, and we gave that sum's delta function a Gaussian's standard deviation of 0.97 meV, which is four spacings of the lower half of the modes. The modes have Bose–Einstein statistics, and the structure is frozen at every temperature. Anharmonicity, the long free paths of sound waves, any electrons' heat and a film's interfaces are left out.", "known_error": "It usually reads low, and it failed its check on films. For about 55 bulk oxide glasses at room temperature, it gave a median 0.8 of the measured value, and 0.65 to 1.1 for eight in ten. About a quarter of those were measured as diffusivities, which we multiplied by our own heat capacities. For 19 oxide and nitride films the median was 0.8 too, but that range was 0.5 to 1.6, and it predicted the changes between one laboratory's films no better than assuming none. In–Zn and In–Ga–Zn oxides read 0.45 to 0.75, and no oxide of Hf or Zr could be checked. Other temperatures are nearly unchecked, and the cold values can be much lower still, as Si₃N₄'s was at 100 K.", "at_300_k_w_per_m_k": 0.784, "along_x_y_and_z_at_300_k_w_per_m_k": [0.827, 0.757, 0.766], "by_temperature_w_per_m_k": {"100 K": 0.447, "150 K": 0.583, "200 K": 0.676, "250 K": 0.74, "300 K": 0.784, "400 K": 0.836, "500 K": 0.864, "600 K": 0.88}}, "dielectric_response": {"method": "Perturbation theory in r²SCAN+rVV10 by our DFT code, on a shifted 2×2×2 mesh, with the ions' part from the harmonic modes at Γ. One soft mode can dominate that part in a cell.", "known_error": "These weren't themselves checked against measurements. In 356 oxide cells both constants were a median 2% above those of a method in VASP, whose static constant erred by about 25% against measured oxides. That one was 1.6 to 1.8 times too high for five of nine films with much La or Zr, and only 0.4 to 0.6 of the four highest measured constants, those of Nb₂O₅, SrTa₂O₆, LaLuO₃ and a bismuth borate.", "electronic_dielectric_constant": 4.51, "static_dielectric_constant": 15.4, "mean_born_charges_e": {"In": 3.25, "O": -2.15, "Sn": 4.07, "Zn": 2.12}}, "notes_on_the_results": {"remarks": ["1 of the 6 melts showed Bragg peaks at first, and ended amorphous only when cooled again, faster."]}, "run_times": ["r²SCAN+rVV10 relaxation, perturbation theory with a field and Allen–Feldman sums in our DFT code (101 atoms): 609 s on 16 vCPUs (AMD EPYC)."]}